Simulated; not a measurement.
{"formula": "V3Ga2N", "space_group": "P4_132", "property": "Raman spectrum", "method": {"name": "harmonic modes at Γ, from force constants by perturbation theory in r²SCAN", "program": "The DFT code, with our own scripts for the modes and their symmetries", "known_error": "In our tests on 8 metals, half of 23 measured Raman lines were met within 2.1%, but three were 13 to 15% off."}, "notes": ["Only a few kinds of bond are examined in naming a mode's motion, so it may also stretch others.", "The lines' areas aren't calculated.", "The k-points can move a metal's low modes far: in our tests a denser mesh raised one by half in one metal, and made a large imaginary one real in another."], "caution": "Some of these results are doubtful; see the notes after them.", "structure": {"cell": {"a": 6.557}, "sites": [["V", "12d", 0.125, 0.2071, 0.4571], ["Ga", "8c", 0.0691, 0.0691, 0.0691], ["N", "4a", 0.375, 0.375, 0.375]], "relaxed_in": "r²SCAN", "starting_structure": "a calculated one from the Materials Project"}, "values": {"lines_allowed_by_symmetry": 16, "strongest_line_cm-1": null, "strongest_line_percent_of_area": null, "strongest_line_efficiency_1e-9_per_cm_per_sr": null, "total_efficiency_1e-9_per_cm_per_sr": null, "lines": [{"frequency_cm-1": 118, "symmetry": "E", "kinetic_energy_and_motion": "Ga 97%"}, {"frequency_cm-1": 168, "symmetry": "A1", "kinetic_energy_and_motion": "Ga 80%, V 20%"}, {"frequency_cm-1": 170, "symmetry": "T2", "kinetic_energy_and_motion": "Ga 88%"}, {"frequency_cm-1": 190, "symmetry": "T2", "kinetic_energy_and_motion": "V 88%"}, {"frequency_cm-1": 208, "symmetry": "E", "kinetic_energy_and_motion": "V 90%"}, {"frequency_cm-1": 220, "symmetry": "E", "kinetic_energy_and_motion": "V 97%"}, {"frequency_cm-1": 223, "symmetry": "T2", "kinetic_energy_and_motion": "V 71%, Ga 27%"}, {"frequency_cm-1": 253, "symmetry": "T2", "kinetic_energy_and_motion": "Ga 86%"}, {"frequency_cm-1": 254, "symmetry": "E", "kinetic_energy_and_motion": "V 79%, Ga 19%"}, {"frequency_cm-1": 283, "symmetry": "T2", "kinetic_energy_and_motion": "V 68%, Ga 31%"}, {"frequency_cm-1": 293, "symmetry": "T2", "kinetic_energy_and_motion": "V 50%, Ga 49%"}, {"frequency_cm-1": 296, "symmetry": "A1", "kinetic_energy_and_motion": "V 80%, Ga 20%"}, {"frequency_cm-1": 297, "symmetry": "E", "kinetic_energy_and_motion": "Ga 74%, V 26%"}, {"frequency_cm-1": 310, "symmetry": "T2", "kinetic_energy_and_motion": "V 90%"}, {"frequency_cm-1": 541, "symmetry": "E", "kinetic_energy_and_motion": "N 93%; stretches V–N"}, {"frequency_cm-1": 544, "symmetry": "T2", "kinetic_energy_and_motion": "N 92%; stretches V–N"}], "optical_modes_by_where_symmetry_allows_them": {"Raman": "2A1 + 6E + 8T2", "infrared": "9T1", "neither Raman nor infrared": "4A2"}}, "ground_state": {"method": "r²SCAN", "program": "dft", "energy_above_hull_meV_per_atom": 5, "magnetic_order": "none"}, "notes_on_the_results": {"notes": ["In r²SCAN the crystal has no gap, so any laser would be in resonance.", "A separate calculation of its harmonic spectrum, by frozen waves, found no imaginary mode at its own wavevectors."]}, "run_times": {"this_property": ["r²SCAN DFPT Γ-point phonons with their ground state (24 atoms, 500 k-points): 94 min on 16 vCPUs (AMD EPYC)."]}}